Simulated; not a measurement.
{"reaction": "CoCp(CO)(PEt3) → CoCp(PEt3) + CO", "what": "Loss of CO from carbonyl(cyclopentadienyl)(triethylphosphine)cobalt as a neutral molecule, in the gas", "ligands": {"Cp": "cyclopentadienyl", "CO": "carbonyl", "PEt3": "triethylphosphine"}, "about": "Each species is calculated as one uncharged molecule in vacuum, in its lowest form found, whatever its form in a real solid, liquid or vapour. Molecules are chosen to fill series, and some have never been made.", "series": ["Loss of CO from MCp(CO)(PEt3) as a neutral molecule, in the gas", "Loss of CO from CoCp(CO)Z (Z neutral) as a neutral molecule, in the gas"], "method": {"program": "The DFT code, in Gaussian basis sets, with all electrons and scalar relativity (X2C).", "structures": "Shapes, conformers and spins were searched with the learned potential OrbMol-v2. The lowest few of each spin were then relaxed in PBE0-D3(BJ), which also gave the harmonic vibrations. That used x2c-TZVPPall on C and H, and the energies' basis on other atoms.", "energies": "Single points on those structures, each with a search for lower electronic states, in x2c-TZVPPall (quadruple zeta from K on) with added diffuse functions, and with no counterpoise correction. Open shells are unrestricted, and so is a singlet where that lowers it. Each species has the spin that is lowest in ωB97M-V, which is the main method. ωB97M(2) is a double hybrid. Its second-order term can fail badly for a partly filled d shell, above all in the first row.", "thermal_terms": "An ideal gas at 1 bar, of rigid rotors with PBE0-D3(BJ)'s unscaled harmonic vibrations. The entropy of modes under about 100 cm⁻¹ is damped by Grimme's formula. Only one conformer counts, so entropies and free energies of floppy molecules are rough. All the methods share these terms, and the spin–orbit shift.", "charges_and_bond_orders": "Intrinsic charges and spin populations come from the DFT code's own form of intrinsic atomic orbitals, and bond orders are Wiberg–Mayer indices in similar orbitals.", "spin_orbit_coupling": "Only degenerate radicals' first-order lowering is counted, from their PBE0 orbitals, or for a free atom from the DFT code's built-in PBE atom."}, "check_against_measurements": "On 25 measured binding enthalpies of neutral ligands (mostly CO on transition metals, and amines and ethers on group 13), ωB97M-V is off by a mean of 13 kJ/mol (12%), and misses the marks that were set beforehand. Its changes between like molecules are 52% off, and 23 of the 27 clear ones have the right sign. The other methods' mean errors are PBE0-D3(BJ) 14% (a miss), r²SCAN-D4 17% (a miss), ωB97M(2) 27% (a miss), CCSD(T) 9.9% on 18. CCSD(T)'s leaves out 2 cases with a free Cu atom or opposed spins, withheld by a rule made after this check showed that such values can be far off.", "check_of_the_search": "Of 139 random reactions that were searched again, with 2.5 times the effort and other random starts, 0 of 263 species and 2 of 32 saddles came out over 4 kJ/mol lower. The largest fall in a barrier was 41 kJ/mol (13%). The reaction enthalpies moved by a mean of 0.1 kJ/mol (0.04%). That leaves out 1 whose repeat hadn't ended.", "doubts": ["Some of these results are doubtful; see the notes after them."], "products_less_reactants": {"enthalpy_at_298_K_kJ_per_mol": {"ωB97M-V": 116.1, "PBE0-D3(BJ)": 143.9, "r²SCAN-D4": 211.5, "ωB97M(2)": 326.9}, "agreement": "The 4 values agree on its sign. They span 211 kJ/mol, or 181% of ωB97M-V's.", "its_parts_kJ_per_mol": {"ωB97M-V electronic energy": 126.2, "spin–orbit shift": 0.0, "PBE0-D3(BJ) zero-point energy": -15.0, "heating to 298 K": 5.0}, "PBE0-D3(BJ)_entropy_at_298_K_J_per_mol_K": 187, "ωB97M-V_Gibbs_energy_at_1_bar_kJ_per_mol": {"298 K": 60, "500 K": 22, "700 K": -16}, "D3(BJ)_dispersion's_part_of_PBE0's_value_kJ_per_mol": 16.1}, "the_broken_bond_in_PBE0-D3(BJ)": {"ligand": "CO", "distances_Å": {"Co–C": 1.693}, "bond_order": 1.12, "relaxed_force_constant_N_per_m": 397, "ligand's_intrinsic_charge_e": -0.27, "ligand's_Bader_charge_e": -0.31, "electronic_energy_to_part_the_unrelaxed_fragments_kJ_per_mol": 177, "their_relaxation_afterwards_kJ_per_mol": {"the rest": -18, "the ligand": -6}}, "ceilings_on_the_rate": {"method": "A rough ceiling, as no path was searched: the equilibrium constant, times the rate at which the two products would rejoin if every collision of hard spheres 5 Å across did so, and at most kT/h. A barrier to rejoining, a change of spin or the need to line up makes the real rate lower, perhaps by powers of ten. It's the forward rate alone, in the high-pressure limit, so a small molecule at a reactor's pressure can be far slower, and a surface far faster. The rates aren't checked against measurements, and an error of 10 kJ/mol changes one 8-fold at 300 °C. The methods share their entropies, whose error can be tenfold too, and isn't in the spread.", "200 °C": {"log10_of_the_rate_per_s": {"ωB97M-V": 6.9, "PBE0-D3(BJ)": 3.8, "r²SCAN-D4": -3.6, "ωB97M(2)": -16.4}, "spread_across_methods_in_powers_of_ten": 23.3, "in_ωB97M-V": {"set_by": "the products' parting", "ΔH_kJ_per_mol": 116, "log10_of_the_prefactor_of_exp(−ΔH/RT)_per_s": 19.7}}, "300 °C": {"log10_of_the_rate_per_s": {"ωB97M-V": 9.1, "PBE0-D3(BJ)": 6.6, "r²SCAN-D4": 0.4, "ωB97M(2)": -10.1}, "spread_across_methods_in_powers_of_ten": 19.2, "in_ωB97M-V": {"set_by": "the products' parting", "ΔH_kJ_per_mol": 115, "log10_of_the_prefactor_of_exp(−ΔH/RT)_per_s": 19.6}}, "400 °C": {"log10_of_the_rate_per_s": {"ωB97M-V": 10.6, "PBE0-D3(BJ)": 8.5, "r²SCAN-D4": 3.2, "ωB97M(2)": -5.7}, "spread_across_methods_in_powers_of_ten": 16.4, "in_ωB97M-V": {"set_by": "the products' parting", "ΔH_kJ_per_mol": 115, "log10_of_the_prefactor_of_exp(−ΔH/RT)_per_s": 19.5}}}, "species": [{"species": "CoCp(CO)(PEt3)", "name": "carbonyl(cyclopentadienyl)(triethylphosphine)cobalt", "formula": "C12H20CoOP", "spin": "singlet", "spins_tried": ["singlet", "triplet"], "starts_relaxed": {"by the learned potential": 82, "by DFT, until clearly higher": 4}, "in_PBE0-D3(BJ)": {"bonds_to_the_centre": [{"ligand": "Cp", "count": 1, "binds": "by 5 of its 5 possible donor atoms", "distances_Å": {"Co–C": [2.043, 2.082, 2.083, 2.091, 2.092]}, "sum_of_those_bonds'_orders": 1.07, "ligand's_intrinsic_charge_e": -0.53}, {"ligand": "CO", "count": 1, "distances_Å": {"Co–C": 1.693}, "bond_order": 1.12, "relaxed_force_constant_N_per_m": 397, "ligand's_intrinsic_charge_e": -0.27}, {"ligand": "PEt3", "count": 1, "distances_Å": {"Co–P": 2.121}, "bond_order": 0.64, "relaxed_force_constant_N_per_m": 205, "ligand's_intrinsic_charge_e": 0.3}], "angles_degrees": {"C–Co–Cp": [137], "C–Co–P": [89], "Cp–Co–P": [134]}, "centre's_charge_e": {"intrinsic": 0.5, "Bader": 0.43}, "dipole_moment_D": 3.71, "highest_filled_level_eV": -5.04, "orbital_gap_eV": 4.68, "zero_point_energy_kJ_per_mol": 774.5, "entropy_at_298_K_J_per_mol_K": 566, "strongest_harmonic_infrared_bands_[cm⁻¹,km/mol]": [[771, 63], [818, 73], [2032, 904], [3048, 75], [3123, 98]], "atoms_Å": "Co 0.000 0.000 0.000; C 0.658 -1.264 1.517; C 0.340 -0.008 2.064; C -1.024 0.255 1.750; C -1.567 -0.876 1.073; C -0.522 -1.802 0.905; H 1.619 -1.752 1.566; H 1.010 0.650 2.593; H -1.566 1.152 2.005; H -2.583 -0.983 0.727; H -0.598 -2.762 0.417; C -0.297 1.473 -0.780; O -0.488 2.470 -1.332; C 2.836 -2.717 -2.650; C 2.048 -2.205 -1.456; P 1.153 -0.614 -1.670; C 2.465 0.544 -2.215; C 3.486 0.830 -1.127; C 0.212 -0.850 -3.227; C -0.884 -1.893 -3.098; H 3.606 -2.010 -2.961; H 3.336 -3.655 -2.403; H 2.192 -2.907 -3.510; H 2.701 -2.064 -0.593; H 1.299 -2.937 -1.145; H 2.942 0.156 -3.119; H 1.947 1.464 -2.499; H 4.189 1.602 -1.444; H 2.989 1.171 -0.217; H 4.067 -0.061 -0.876; H 0.902 -1.093 -4.040; H -0.220 0.128 -3.456; H -1.489 -1.940 -4.005; H -1.540 -1.654 -2.259; H -0.471 -2.890 -2.926"}}, {"species": "CoCp(PEt3)", "name": "(cyclopentadienyl)(triethylphosphine)cobalt", "formula": "C11H20CoP", "spin": "triplet", "⟨S²⟩_in_ωB97M-V": 2.021, "spins_tried": ["singlet", "triplet"], "electronic_energies_of_other_low_spins_over_this_one_kJ_per_mol": {"broken-symmetry singlet (a mixture of spins, with ⟨S²⟩ = 1.00 in ωB97M-V)": {"ωB97M-V": 57.0, "PBE0-D3(BJ)": 54.0, "r²SCAN-D4": 51.2, "ωB97M(2)": 33.8}}, "starts_relaxed": {"by the learned potential": 62, "by DFT, until clearly higher": 4}, "in_PBE0-D3(BJ)": {"bonds_to_the_centre": [{"ligand": "Cp", "count": 1, "binds": "by 5 of its 5 possible donor atoms", "distances_Å": {"Co–C": [2.097, 2.137, 2.139, 2.21, 2.21]}, "sum_of_those_bonds'_orders": 0.9, "ligand's_intrinsic_charge_e": -0.78}, {"ligand": "PEt3", "count": 1, "distances_Å": {"Co–P": 2.175}, "bond_order": 0.63, "relaxed_force_constant_N_per_m": 161, "ligand's_intrinsic_charge_e": 0.16}], "angles_degrees": {"Cp–Co–P": [142]}, "centre's_charge_e": {"intrinsic": 0.62, "Bader": 0.47}, "centre's_intrinsic_spin_population": 1.9, "dipole_moment_D": 4.08, "highest_filled_level_eV": -4.85, "orbital_gap_eV": 4.23, "zero_point_energy_kJ_per_mol": 746.1, "entropy_at_298_K_J_per_mol_K": 556, "strongest_harmonic_infrared_bands_[cm⁻¹,km/mol]": [[772, 75], [795, 94], [1021, 65], [3044, 85], [3124, 89]], "atoms_Å": "Co 0.000 0.000 0.000; C -1.607 -0.709 1.342; C -1.853 -1.203 0.034; C -0.737 -1.975 -0.360; C 0.210 -1.964 0.704; C -0.337 -1.173 1.754; H -2.278 -0.098 1.925; H -2.740 -1.027 -0.555; H -0.630 -2.500 -1.297; H 1.143 -2.507 0.734; H 0.127 -0.982 2.710; C 2.296 2.898 -1.034; C 0.912 3.299 -0.548; P -0.348 1.987 -0.815; C -0.577 2.080 -2.639; C -1.664 1.149 -3.152; C -1.882 2.793 -0.208; C -1.853 3.112 1.278; H 2.317 2.744 -2.114; H 2.620 1.968 -0.561; H 3.032 3.668 -0.799; H 0.575 4.221 -1.034; H 0.938 3.492 0.527; H -0.784 3.119 -2.912; H 0.383 1.814 -3.088; H -2.646 1.429 -2.767; H -1.718 1.176 -4.241; H -1.469 0.122 -2.841; H -2.061 3.695 -0.801; H -2.693 2.094 -0.424; H -1.129 3.896 1.507; H -1.583 2.227 1.857; H -2.830 3.458 1.619"}}, {"species": "CO", "name": "carbon monoxide", "formula": "CO", "smiles": "[C-]#[O+]", "spin": "singlet"}], "notes_on_the_results": {"doubts": ["Without the double hybrid the functionals' values of the reaction energy still span 95 kJ/mol, and no CCSD(T) decides between them.", "The reaction energy by ωB97M(2) lies 115 kJ/mol outside the range of ωB97M-V, PBE0-D3(BJ) and r²SCAN-D4. Either side may be wrong, as where one determinant describes a species badly."]}, "run_times": ["search over shapes, conformers and spins, with the learned potential OrbMol-v2, 3 runs (2 to 35 atoms): 11 to 1,255 s each on 4 vCPUs (AMD EPYC, Intel Xeon).", "PBE0-D3(BJ) relaxations and vibrations, in the DFT code, 2 runs (33 to 35 atoms): 1,754 to 2,934 s each on 16 vCPUs (AMD EPYC).", "single points in four functionals, with PBE0's charges and bond orders, in the DFT code, 3 runs (33 to 35 atoms): 541 to 1,131 s each on 16 vCPUs (AMD EPYC, Intel Xeon).", "PBE0-D3(BJ) relaxations and vibrations, in the DFT code (2 atoms): 6 s on 4 vCPUs (AMD EPYC).", "single points in four functionals, with PBE0's charges and bond orders, in the DFT code (2 atoms): 9 s on 4 vCPUs (AMD EPYC).", "PBE0-D3(BJ) single points of the two unrelaxed fragments, in the DFT code (33 atoms): 51 s on 8 vCPUs (AMD EPYC)."]}